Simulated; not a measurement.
{"series": "Metals through monolayer 1T-HfSe₂ with one Se vacancy in the upper face", "what_changes": "the metal", "about": "These values are gathered from the members' own records, and the series may have further members that aren't given here. A pair of members is compared in the methods that have both. The methods disagree on it if two put it in opposite orders, each by more than any stated margin, and it's otherwise too close to tell if one is within that margin. Signs are counted likewise. A percentage is null where the mean size is within the margin. Agreement between methods doesn't show that they're right.", "quantities": [{"quantity": "the barrier for one neutral atom to pass through, from where it lands on the upper face (0 where it falls into the opening; a low one can hide a deep trap, as it leaves out the energy to get away), in eV", "methods_and_checks": ["Plane-wave PAW DFT in our DFT code, on a neutral, free-standing sheet. r²SCAN+rVV10 (in TaS₂ and NbS₂, rev-vdW-DF2) relaxed the minima and paths, which the learned potential PET-MAD-S 1.6 proposed, and the other functionals are single points at its structures. The barriers are unchecked, as we found no measured one for a metal's passage through a known opening. Against related measurements, mostly on supported sheets or bulk crystals, r²SCAN+rVV10 missed two of our marks. Taking a top under the free atom's energy plus 0.3 eV as passable, it gave 4 of 5 reported outcomes (3 of them inferred with DFT's help), but not the only one that was blocked, Au at bilayer silica. For K on graphene it gave a binding 46% (0.46 eV) stronger, and a height just over 7% lower, than those on graphite, against marks of 25% and 7%. It met our marks on 6 bond lengths in graphene's holes (1.2% off on average; 4 are EXAFS fits of N-doped carbon powders) and on adatoms' sites and magnetism (5 of 6 right, but not Co's site). The search can miss a lower path or minimum. A second one, with other random starts and twice the effort, moved 5 of 58 random cases' barriers by over 0.1 eV: one down by 0.4 eV (53%), and four up by 8 to 14%. Another learned potential led DFT to a barrier over 0.1 eV lower in 2 of 27 (by 4 to 5%), and to such a deeper minimum in 1 of 28 (by 7% of its binding). Cells about twice as large moved 10 barriers by 0.05 eV on average (1.5% of their mean, but 45% of the smallest), and their binding energies by up to 7%, though the cases that depend most on the k-mesh weren't among them. In 4 cases VASP, on the same structures, differed by up to 0.02 eV in the barrier (at most 8%) and up to 0.13 eV in the binding energy (29% of that one)."], "members": [{"member": "Li", "note": "A trap lies on the path, out of which the atom has to climb about 1.7 eV in r²SCAN+rVV10, more than the barrier from above. The finer k-mesh moved r²SCAN+rVV10's barrier from 1.24 to 1.49 eV, so it probably depends on the cell's size too. On that mesh the guest leaves a band partly filled, which at this coverage costs an energy that a lone atom wouldn't pay.", "r²SCAN+rVV10": 1.49, "HSE06+rVV10": 1.55, "rev-vdW-DF2": 1.11, "RPBE": 1.23}, {"member": "Mg", "note": "The finer k-mesh moved r²SCAN+rVV10's barrier from 2.34 to 2.69 eV, so it probably depends on the cell's size too. On that mesh the guest leaves a band partly filled, which at this coverage costs an energy that a lone atom wouldn't pay.", "r²SCAN+rVV10": 2.69, "HSE06+rVV10": 2.76, "rev-vdW-DF2": 2.38, "RPBE": 2.4}, {"member": "Al", "note": "In r²SCAN+rVV10 the cell's moment is 1 μB at the upper landing and 3 at the top, so the barrier assumes that the spin changes freely on the way.", "r²SCAN+rVV10": 1.6, "HSE06+rVV10": 1.72, "rev-vdW-DF2": 1.58, "RPBE": 1.4}, {"member": "K", "note": "The finer k-mesh moved r²SCAN+rVV10's barrier from 4.62 to 5.08 eV, so it probably depends on the cell's size too. On that mesh the guest leaves a band partly filled, which at this coverage costs an energy that a lone atom wouldn't pay.", "r²SCAN+rVV10": 5.08, "HSE06+rVV10": 5.06, "rev-vdW-DF2": 4.48, "RPBE": 4.63}, {"member": "Ca", "note": "The finer k-mesh moved r²SCAN+rVV10's barrier from 2.96 to 3.30 eV, so it probably depends on the cell's size too. On that mesh the guest leaves a band partly filled, which at this coverage costs an energy that a lone atom wouldn't pay.", "r²SCAN+rVV10": 3.3, "HSE06+rVV10": 3.29, "rev-vdW-DF2": 2.8, "RPBE": 2.99}, {"member": "Sc", "note": "The finer k-mesh moved r²SCAN+rVV10's barrier from 1.65 to 2.14 eV, so it probably depends on the cell's size too. On that mesh the guest leaves a band partly filled, which at this coverage costs an energy that a lone atom wouldn't pay.", "r²SCAN+rVV10": 2.14, "HSE06+rVV10": 2.08, "rev-vdW-DF2": 1.62, "RPBE": 1.74}, {"member": "V", "note": "The finer k-mesh moved r²SCAN+rVV10's barrier from 1.63 to 1.91 eV, so it probably depends on the cell's size too. On that mesh the guest leaves a band partly filled, which at this coverage costs an energy that a lone atom wouldn't pay.", "r²SCAN+rVV10": 1.91, "HSE06+rVV10": 2.1, "rev-vdW-DF2": 1.25, "RPBE": 1.48}, {"member": "Cr", "note": "From below the atom can stop at a height of -2.2 Å, but a way that never rises more than 0.1 eV above that leads on to a minimum that is 0.13 eV lower, in r²SCAN+rVV10 on the coarser k-mesh. So that minimum is taken as the landing. In r²SCAN+rVV10 the cell's moment is 4 μB at the upper landing and 6 at the top, so the barrier assumes that the spin changes freely on the way. The finer k-mesh moved r²SCAN+rVV10's barrier from 1.13 to 1.37 eV, so it probably depends on the cell's size too. On that mesh the guest leaves a band partly filled, which at this coverage costs an energy that a lone atom wouldn't pay.", "r²SCAN+rVV10": 1.37, "HSE06+rVV10": 1.5, "rev-vdW-DF2": 1.16, "RPBE": 1.43}, {"member": "Mn", "r²SCAN+rVV10": 1.51, "HSE06+rVV10": 1.68, "rev-vdW-DF2": 1.11, "RPBE": 1.4}, {"member": "Fe", "note": "From above the atom can stop at a height of 1.8 Å, but a way that never rises more than 0.1 eV above that leads on to a minimum that is 0.06 eV lower, in r²SCAN+rVV10 on the coarser k-mesh. So that minimum is taken as the landing. In r²SCAN+rVV10 the cell's moment is 2 μB at the upper landing and 4 at the top, so the barrier assumes that the spin changes freely on the way.", "r²SCAN+rVV10": 0.82, "HSE06+rVV10": 1.21, "rev-vdW-DF2": 0.62, "RPBE": 0.77}, {"member": "Co", "r²SCAN+rVV10": 0.78, "rev-vdW-DF2": 0.43, "RPBE": 0.72}, {"member": "Ni", "r²SCAN+rVV10": 1.28, "HSE06+rVV10": 0.97, "rev-vdW-DF2": 1.2, "RPBE": 1.33}, {"member": "Cu", "r²SCAN+rVV10": 0.99, "HSE06+rVV10": 1.16, "rev-vdW-DF2": 1.04, "RPBE": 1.26}, {"member": "Ga", "note": "In r²SCAN+rVV10 the cell's moment is 3 μB at the upper landing and 1 at the top, so the barrier assumes that the spin changes freely on the way.", "r²SCAN+rVV10": 2.1, "HSE06+rVV10": 2.03, "rev-vdW-DF2": 2.14, "RPBE": 2.09}, {"member": "Sr", "note": "In r²SCAN+rVV10 the cell's moment is 2 μB at the upper landing and 0 at the top, so the barrier assumes that the spin changes freely on the way. The finer k-mesh moved r²SCAN+rVV10's barrier from 2.92 to 3.33 eV, so it probably depends on the cell's size too. On that mesh the guest leaves a band partly filled, which at this coverage costs an energy that a lone atom wouldn't pay.", "r²SCAN+rVV10": 3.33, "HSE06+rVV10": 3.3, "rev-vdW-DF2": 2.95, "RPBE": 3.16}, {"member": "Y", "note": "In r²SCAN+rVV10 the cell's moment is 3 μB at the upper landing and 1 at the top, so the barrier assumes that the spin changes freely on the way. The finer k-mesh moved r²SCAN+rVV10's barrier from 1.93 to 2.39 eV, so it probably depends on the cell's size too. On that mesh the guest leaves a band partly filled, which at this coverage costs an energy that a lone atom wouldn't pay.", "r²SCAN+rVV10": 2.39, "HSE06+rVV10": 2.31, "rev-vdW-DF2": 1.95, "RPBE": 2.07}, {"member": "Zr", "note": "A trap lies on the path, out of which the atom has to climb about 1.7 eV in r²SCAN+rVV10, more than the barrier from above. On the way from below the atom meets a trap, out of which it has to climb about 2.0 eV in r²SCAN+rVV10, more than the barrier from that side. In r²SCAN+rVV10 the cell's moment is 2 μB at the upper landing and 0 at the top, so the barrier assumes that the spin changes freely on the way. The finer k-mesh moved r²SCAN+rVV10's barrier from 1.45 to 1.98 eV, so it probably depends on the cell's size too.", "r²SCAN+rVV10": 1.98, "HSE06+rVV10": 1.92, "rev-vdW-DF2": 1.46, "RPBE": 1.56}, {"member": "Nb", "note": "The finer k-mesh moved r²SCAN+rVV10's barrier from 1.64 to 2.06 eV, so it probably depends on the cell's size too.", "r²SCAN+rVV10": 2.06, "HSE06+rVV10": 2.16, "rev-vdW-DF2": 1.51, "RPBE": 1.7}, {"member": "Mo", "r²SCAN+rVV10": 1.59, "HSE06+rVV10": 1.66, "rev-vdW-DF2": 1.27, "RPBE": 1.5}, {"member": "Ru", "note": "A trap lies on the path, out of which the atom has to climb about 1.3 eV in r²SCAN+rVV10, more than the barrier from above. In r²SCAN+rVV10 the cell's moment is 2 μB at the upper landing and 0 at the top, so the barrier assumes that the spin changes freely on the way. The finer k-mesh moved r²SCAN+rVV10's binding energy from 5.17 to 5.42 eV, so it probably depends on the cell's size too. The finer k-mesh moved r²SCAN+rVV10's barrier from 0.99 to 0.81 eV, so it probably depends on the cell's size too.", "r²SCAN+rVV10": 0.81, "HSE06+rVV10": 0.92, "rev-vdW-DF2": 0.54, "RPBE": 0.85}, {"member": "Rh", "note": "In r²SCAN+rVV10 the opening holds the atom 1.5 eV more tightly than the perfect sheet does, so getting away costs more than passing. The finer k-mesh moved r²SCAN+rVV10's barrier from 1.09 to 0.88 eV, so it probably depends on the cell's size too. On that mesh the guest leaves a band partly filled, which at this coverage costs an energy that a lone atom wouldn't pay.", "r²SCAN+rVV10": 0.88, "HSE06+rVV10": 0.6, "rev-vdW-DF2": 1.01, "RPBE": 1.15}, {"member": "Pd", "r²SCAN+rVV10": 1.99, "HSE06+rVV10": 1.88, "rev-vdW-DF2": 1.7, "RPBE": 1.86}, {"member": "Ag", "r²SCAN+rVV10": 2.37, "HSE06+rVV10": 2.49, "rev-vdW-DF2": 2.28, "RPBE": 2.53}, {"member": "Cd", "note": "In r²SCAN+rVV10 the cell's moment is 0 μB at the upper landing and 2 at the top, so the barrier assumes that the spin changes freely on the way.", "r²SCAN+rVV10": 2.85, "HSE06+rVV10": 2.88, "rev-vdW-DF2": 2.92, "RPBE": 2.88}, {"member": "In", "note": "In r²SCAN+rVV10 the cell's moment is 3 μB at the upper landing and 1 at the top, so the barrier assumes that the spin changes freely on the way.", "r²SCAN+rVV10": 3.01, "rev-vdW-DF2": 2.8, "RPBE": 2.98}, {"member": "Sn", "note": "In r²SCAN+rVV10 the cell's moment is 2 μB at the upper landing and 0 at the top, so the barrier assumes that the spin changes freely on the way.", "r²SCAN+rVV10": 3.24, "HSE06+rVV10": 3.14, "rev-vdW-DF2": 2.98, "RPBE": 3.16}, {"member": "Sb", "note": "The finer k-mesh moved r²SCAN+rVV10's binding energy from 2.83 to 3.44 eV, so it probably depends on the cell's size too. On that mesh the guest leaves a band partly filled, which at this coverage costs an energy that a lone atom wouldn't pay. The finer k-mesh moved r²SCAN+rVV10's barrier from 3.23 to 4.13 eV, so it probably depends on the cell's size too. On that mesh the guest leaves a band partly filled, which at this coverage costs an energy that a lone atom wouldn't pay.", "r²SCAN+rVV10": 4.13, "HSE06+rVV10": 4.04, "rev-vdW-DF2": 3.52, "RPBE": 3.5}, {"member": "Cs", "note": "The finer k-mesh moved r²SCAN+rVV10's barrier from 5.49 to 5.85 eV, so it probably depends on the cell's size too. On that mesh the guest leaves a band partly filled, which at this coverage costs an energy that a lone atom wouldn't pay.", "r²SCAN+rVV10": 5.85, "HSE06+rVV10": 5.56, "rev-vdW-DF2": 5.36, "RPBE": 5.7}, {"member": "Hf", "note": "A trap lies on the path, out of which the atom has to climb about 1.6 eV in r²SCAN+rVV10, more than the barrier from above. The finer k-mesh moved r²SCAN+rVV10's barrier from 1.34 to 1.79 eV, so it probably depends on the cell's size too.", "r²SCAN+rVV10": 1.79, "HSE06+rVV10": 1.78, "rev-vdW-DF2": 1.47, "RPBE": 1.62}, {"member": "Ta", "note": "The finer k-mesh moved r²SCAN+rVV10's barrier from 1.33 to 1.60 eV, so it probably depends on the cell's size too.", "r²SCAN+rVV10": 1.6, "HSE06+rVV10": 1.67, "rev-vdW-DF2": 1.23, "RPBE": 1.35}, {"member": "W", "note": "A trap lies on the path, out of which the atom has to climb about 1.5 eV in r²SCAN+rVV10, more than the barrier from above. In r²SCAN+rVV10 the cell's moment is 0 μB at the upper landing and 2 at the top, so the barrier assumes that the spin changes freely on the way. The finer k-mesh moved r²SCAN+rVV10's barrier from 1.31 to 1.54 eV, so it probably depends on the cell's size too.", "r²SCAN+rVV10": 1.54, "HSE06+rVV10": 1.65, "rev-vdW-DF2": 1.23, "RPBE": 1.23}, {"member": "Re", "r²SCAN+rVV10": 1.2, "HSE06+rVV10": 1.29, "rev-vdW-DF2": 0.98, "RPBE": 1.12}, {"member": "Ir", "note": "In r²SCAN+rVV10 the opening holds the atom 2.4 eV more tightly than the perfect sheet does, so getting away costs more than passing. The finer k-mesh moved r²SCAN+rVV10's barrier from 1.89 to 1.57 eV, so it probably depends on the cell's size too. On that mesh the guest leaves a band partly filled, which at this coverage costs an energy that a lone atom wouldn't pay.", "r²SCAN+rVV10": 1.57, "HSE06+rVV10": 1.34, "rev-vdW-DF2": 1.78, "RPBE": 1.89}, {"member": "Pt", "note": "In r²SCAN+rVV10 the opening holds the atom 3.0 eV more tightly than the perfect sheet does, so getting away costs more than passing.", "r²SCAN+rVV10": 2.11, "HSE06+rVV10": 2.08, "rev-vdW-DF2": 2.04, "RPBE": 2.24}, {"member": "Au", "r²SCAN+rVV10": 3.88, "HSE06+rVV10": 3.79, "rev-vdW-DF2": 3.44, "RPBE": 3.25}, {"member": "Pb", "note": "In r²SCAN+rVV10 the cell's moment is 2 μB at the upper landing and 0 at the top, so the barrier assumes that the spin changes freely on the way. The finer k-mesh moved r²SCAN+rVV10's barrier from 3.70 to 3.98 eV, so it probably depends on the cell's size too. On that mesh the guest leaves a band partly filled, which at this coverage costs an energy that a lone atom wouldn't pay.", "r²SCAN+rVV10": 3.98, "HSE06+rVV10": 3.84, "rev-vdW-DF2": 3.6, "RPBE": 3.81}, {"member": "Bi", "note": "The finer k-mesh moved r²SCAN+rVV10's binding energy from 2.42 to 2.96 eV, so it probably depends on the cell's size too. The finer k-mesh moved r²SCAN+rVV10's barrier from 3.54 to 4.38 eV, so it probably depends on the cell's size too.", "r²SCAN+rVV10": 4.38, "HSE06+rVV10": 4.26, "rev-vdW-DF2": 3.83, "RPBE": 3.88}]}, {"quantity": "the atom's binding energy in the deepest minimum that was found at the opening with the sheet's atoms in their places, from the free atom (positive where it binds), in eV", "methods_and_checks": ["Plane-wave PAW DFT in our DFT code, on a neutral, free-standing sheet. r²SCAN+rVV10 (in TaS₂ and NbS₂, rev-vdW-DF2) relaxed the minima and paths, which the learned potential PET-MAD-S 1.6 proposed, and the other functionals are single points at its structures. The barriers are unchecked, as we found no measured one for a metal's passage through a known opening. Against related measurements, mostly on supported sheets or bulk crystals, r²SCAN+rVV10 missed two of our marks. Taking a top under the free atom's energy plus 0.3 eV as passable, it gave 4 of 5 reported outcomes (3 of them inferred with DFT's help), but not the only one that was blocked, Au at bilayer silica. For K on graphene it gave a binding 46% (0.46 eV) stronger, and a height just over 7% lower, than those on graphite, against marks of 25% and 7%. It met our marks on 6 bond lengths in graphene's holes (1.2% off on average; 4 are EXAFS fits of N-doped carbon powders) and on adatoms' sites and magnetism (5 of 6 right, but not Co's site). The search can miss a lower path or minimum. A second one, with other random starts and twice the effort, moved 5 of 58 random cases' barriers by over 0.1 eV: one down by 0.4 eV (53%), and four up by 8 to 14%. Another learned potential led DFT to a barrier over 0.1 eV lower in 2 of 27 (by 4 to 5%), and to such a deeper minimum in 1 of 28 (by 7% of its binding). Cells about twice as large moved 10 barriers by 0.05 eV on average (1.5% of their mean, but 45% of the smallest), and their binding energies by up to 7%, though the cases that depend most on the k-mesh weren't among them. In 4 cases VASP, on the same structures, differed by up to 0.02 eV in the barrier (at most 8%) and up to 0.13 eV in the binding energy (29% of that one)."], "members": [{"member": "Li", "note": "In r²SCAN+rVV10 a minimum away from the opening lies 0.09 eV deeper. The finer k-mesh moved r²SCAN+rVV10's barrier from 1.24 to 1.49 eV, so it probably depends on the cell's size too. On that mesh the guest leaves a band partly filled, which at this coverage costs an energy that a lone atom wouldn't pay.", "r²SCAN+rVV10": 2.44, "HSE06+rVV10": 2.38, "rev-vdW-DF2": 2.43, "RPBE": 2.2}, {"member": "Mg", "note": "The finer k-mesh moved r²SCAN+rVV10's barrier from 2.34 to 2.69 eV, so it probably depends on the cell's size too. On that mesh the guest leaves a band partly filled, which at this coverage costs an energy that a lone atom wouldn't pay.", "r²SCAN+rVV10": 1.69, "HSE06+rVV10": 1.7, "rev-vdW-DF2": 1.38, "RPBE": 1.12}, {"member": "Al", "r²SCAN+rVV10": 2.63, "HSE06+rVV10": 2.66, "rev-vdW-DF2": 2.45, "RPBE": 2.08}, {"member": "K", "note": "In r²SCAN+rVV10 a minimum away from the opening lies 0.16 eV deeper. The finer k-mesh moved r²SCAN+rVV10's barrier from 4.62 to 5.08 eV, so it probably depends on the cell's size too. On that mesh the guest leaves a band partly filled, which at this coverage costs an energy that a lone atom wouldn't pay.", "r²SCAN+rVV10": 2.44, "HSE06+rVV10": 2.37, "rev-vdW-DF2": 2.19, "RPBE": 1.95}, {"member": "Ca", "note": "In r²SCAN+rVV10 a minimum away from the opening lies 0.14 eV deeper. The finer k-mesh moved r²SCAN+rVV10's barrier from 2.96 to 3.30 eV, so it probably depends on the cell's size too. On that mesh the guest leaves a band partly filled, which at this coverage costs an energy that a lone atom wouldn't pay.", "r²SCAN+rVV10": 3.26, "HSE06+rVV10": 3.07, "rev-vdW-DF2": 2.85, "RPBE": 2.48}, {"member": "Sc", "note": "In r²SCAN+rVV10 a minimum away from the opening lies 0.31 eV deeper. The finer k-mesh moved r²SCAN+rVV10's barrier from 1.65 to 2.14 eV, so it probably depends on the cell's size too. On that mesh the guest leaves a band partly filled, which at this coverage costs an energy that a lone atom wouldn't pay.", "r²SCAN+rVV10": 3.97, "HSE06+rVV10": 3.72, "rev-vdW-DF2": 3.86, "RPBE": 3.37}, {"member": "V", "note": "The finer k-mesh moved r²SCAN+rVV10's barrier from 1.63 to 1.91 eV, so it probably depends on the cell's size too. On that mesh the guest leaves a band partly filled, which at this coverage costs an energy that a lone atom wouldn't pay.", "r²SCAN+rVV10": 3.35, "HSE06+rVV10": 2.95, "rev-vdW-DF2": 3.92, "RPBE": 3.27}, {"member": "Cr", "note": "The finer k-mesh moved r²SCAN+rVV10's barrier from 1.13 to 1.37 eV, so it probably depends on the cell's size too. On that mesh the guest leaves a band partly filled, which at this coverage costs an energy that a lone atom wouldn't pay.", "r²SCAN+rVV10": 2.45, "HSE06+rVV10": 2.47, "rev-vdW-DF2": 2.33, "RPBE": 1.89}, {"member": "Mn", "r²SCAN+rVV10": 2.57, "HSE06+rVV10": 2.29, "rev-vdW-DF2": 2.42}, {"member": "Fe", "r²SCAN+rVV10": 3.76, "HSE06+rVV10": 2.88, "rev-vdW-DF2": 3.91, "RPBE": 3.25}, {"member": "Co", "r²SCAN+rVV10": 4.19, "HSE06+rVV10": 3.05, "rev-vdW-DF2": 4.65, "RPBE": 3.8}, {"member": "Ni", "r²SCAN+rVV10": 4.63, "HSE06+rVV10": 3.69, "rev-vdW-DF2": 4.71, "RPBE": 3.95}, {"member": "Cu", "r²SCAN+rVV10": 3.71, "HSE06+rVV10": 3.32, "rev-vdW-DF2": 3.31, "RPBE": 2.75}, {"member": "Ga", "r²SCAN+rVV10": 2.29, "HSE06+rVV10": 2.32, "rev-vdW-DF2": 2.14, "RPBE": 1.67}, {"member": "Sr", "note": "The finer k-mesh moved r²SCAN+rVV10's barrier from 2.92 to 3.33 eV, so it probably depends on the cell's size too. On that mesh the guest leaves a band partly filled, which at this coverage costs an energy that a lone atom wouldn't pay.", "r²SCAN+rVV10": 3.39, "HSE06+rVV10": 3.24, "rev-vdW-DF2": 2.92, "RPBE": 2.53}, {"member": "Y", "note": "In r²SCAN+rVV10 a minimum away from the opening lies 0.1 eV deeper. The finer k-mesh moved r²SCAN+rVV10's barrier from 1.93 to 2.39 eV, so it probably depends on the cell's size too. On that mesh the guest leaves a band partly filled, which at this coverage costs an energy that a lone atom wouldn't pay.", "r²SCAN+rVV10": 4.41, "HSE06+rVV10": 4.46, "rev-vdW-DF2": 4.3, "RPBE": 3.75}, {"member": "Zr", "note": "In r²SCAN+rVV10 a minimum away from the opening lies 0.25 eV deeper. The finer k-mesh moved r²SCAN+rVV10's barrier from 1.45 to 1.98 eV, so it probably depends on the cell's size too.", "r²SCAN+rVV10": 4.8, "HSE06+rVV10": 5.24, "rev-vdW-DF2": 5.22, "RPBE": 4.52}, {"member": "Nb", "note": "The finer k-mesh moved r²SCAN+rVV10's barrier from 1.64 to 2.06 eV, so it probably depends on the cell's size too.", "r²SCAN+rVV10": 4.65, "HSE06+rVV10": 4.86, "rev-vdW-DF2": 5.25, "RPBE": 4.37}, {"member": "Mo", "r²SCAN+rVV10": 3.26, "HSE06+rVV10": 3.34, "rev-vdW-DF2": 4.03, "RPBE": 3.05}, {"member": "Ru", "note": "The finer k-mesh moved r²SCAN+rVV10's binding energy from 5.17 to 5.42 eV, so it probably depends on the cell's size too. The finer k-mesh moved r²SCAN+rVV10's barrier from 0.99 to 0.81 eV, so it probably depends on the cell's size too.", "r²SCAN+rVV10": 5.42, "HSE06+rVV10": 5.14, "rev-vdW-DF2": 5.78, "RPBE": 4.69}, {"member": "Rh", "note": "The finer k-mesh moved r²SCAN+rVV10's barrier from 1.09 to 0.88 eV, so it probably depends on the cell's size too. On that mesh the guest leaves a band partly filled, which at this coverage costs an energy that a lone atom wouldn't pay.", "r²SCAN+rVV10": 5.62, "HSE06+rVV10": 5.01, "rev-vdW-DF2": 5.94, "RPBE": 4.86}, {"member": "Pd", "r²SCAN+rVV10": 5.4, "HSE06+rVV10": 4.86, "rev-vdW-DF2": 4.79, "RPBE": 3.89}, {"member": "Ag", "r²SCAN+rVV10": 3.28, "HSE06+rVV10": 3.14, "rev-vdW-DF2": 2.9, "RPBE": 2.15}, {"member": "Cd", "r²SCAN+rVV10": 1.32, "HSE06+rVV10": 1.36, "rev-vdW-DF2": 1.05, "RPBE": 0.46}, {"member": "In", "r²SCAN+rVV10": 2.29, "HSE06+rVV10": 2.36, "rev-vdW-DF2": 2.15, "RPBE": 1.6}, {"member": "Sn", "r²SCAN+rVV10": 2.94, "HSE06+rVV10": 3.08, "rev-vdW-DF2": 2.98, "RPBE": 2.34}, {"member": "Sb", "note": "The finer k-mesh moved r²SCAN+rVV10's binding energy from 2.83 to 3.44 eV, so it probably depends on the cell's size too. On that mesh the guest leaves a band partly filled, which at this coverage costs an energy that a lone atom wouldn't pay. The finer k-mesh moved r²SCAN+rVV10's barrier from 3.23 to 4.13 eV, so it probably depends on the cell's size too. On that mesh the guest leaves a band partly filled, which at this coverage costs an energy that a lone atom wouldn't pay.", "r²SCAN+rVV10": 3.44, "HSE06+rVV10": 3.67, "rev-vdW-DF2": 3.23, "RPBE": 2.37}, {"member": "Cs", "note": "The finer k-mesh moved r²SCAN+rVV10's barrier from 5.49 to 5.85 eV, so it probably depends on the cell's size too. On that mesh the guest leaves a band partly filled, which at this coverage costs an energy that a lone atom wouldn't pay.", "r²SCAN+rVV10": 2.68, "HSE06+rVV10": 2.58, "rev-vdW-DF2": 2.52, "RPBE": 2.08}, {"member": "Hf", "note": "In r²SCAN+rVV10 a minimum away from the opening lies 0.13 eV deeper. The finer k-mesh moved r²SCAN+rVV10's barrier from 1.34 to 1.79 eV, so it probably depends on the cell's size too.", "r²SCAN+rVV10": 4.89, "HSE06+rVV10": 5.01, "rev-vdW-DF2": 4.8, "RPBE": 4.15}, {"member": "Ta", "note": "The finer k-mesh moved r²SCAN+rVV10's barrier from 1.33 to 1.60 eV, so it probably depends on the cell's size too.", "r²SCAN+rVV10": 5.49, "HSE06+rVV10": 5.57, "rev-vdW-DF2": 5.56, "RPBE": 4.8}, {"member": "W", "note": "The finer k-mesh moved r²SCAN+rVV10's barrier from 1.31 to 1.54 eV, so it probably depends on the cell's size too.", "r²SCAN+rVV10": 4.55, "HSE06+rVV10": 4.59, "rev-vdW-DF2": 5.17, "RPBE": 4.16}, {"member": "Re", "r²SCAN+rVV10": 4.78, "HSE06+rVV10": 4.59, "rev-vdW-DF2": 4.91, "RPBE": 4.01}, {"member": "Ir", "note": "The finer k-mesh moved r²SCAN+rVV10's barrier from 1.89 to 1.57 eV, so it probably depends on the cell's size too. On that mesh the guest leaves a band partly filled, which at this coverage costs an energy that a lone atom wouldn't pay.", "r²SCAN+rVV10": 7.31, "HSE06+rVV10": 6.9, "rev-vdW-DF2": 7.49, "RPBE": 6.33}, {"member": "Pt", "r²SCAN+rVV10": 7.69, "HSE06+rVV10": 7.32, "rev-vdW-DF2": 7.23, "RPBE": 6.19}, {"member": "Au", "r²SCAN+rVV10": 4.8, "HSE06+rVV10": 4.53, "rev-vdW-DF2": 4.31, "RPBE": 3.4}, {"member": "Pb", "note": "The finer k-mesh moved r²SCAN+rVV10's barrier from 3.70 to 3.98 eV, so it probably depends on the cell's size too. On that mesh the guest leaves a band partly filled, which at this coverage costs an energy that a lone atom wouldn't pay.", "r²SCAN+rVV10": 2.9, "HSE06+rVV10": 3.07, "rev-vdW-DF2": 2.98, "RPBE": 2.31}, {"member": "Bi", "note": "The finer k-mesh moved r²SCAN+rVV10's binding energy from 2.42 to 2.96 eV, so it probably depends on the cell's size too. The finer k-mesh moved r²SCAN+rVV10's barrier from 3.54 to 4.38 eV, so it probably depends on the cell's size too.", "r²SCAN+rVV10": 2.96, "HSE06+rVV10": 3.27, "rev-vdW-DF2": 2.96, "RPBE": 2.06}]}]}